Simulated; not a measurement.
{"formula": "Ti2MoSi6", "space_group": "C222", "property": "Bader charges", "method": {"name": "r²SCAN, with Bader's analysis of the density", "program": "our DFT code", "known_error": "In our tests on over 100 crystals, our DFT code's and VASP's mean charges of an element differed by 0.01 e in the median, and by about 0.3 e at most, in perchlorates, where our DFT code's match a calculation with all the electrons."}, "notes": ["Sites are numbered by element in the order of the structure's list, and are given only where an element's atoms differ by 0.05 e or more.", "A Bader charge is not an oxidation state: in a salt it's usually smaller, and in an alloy it also counts how the atoms share the space.", "Our own script averages the atoms' charges, and gives any maximum of the density on a bond between two like atoms of a non-metal or metalloid to those atoms.", "Electrons between the atoms, as in an electride, count as an atom's unless the density has a maximum there."], "structure": {"cell": {"a": 4.684, "b": 8.126, "c": 6.483}, "sites": [["Ti", "4k", 0.25, 0.25, 0.6661], ["Mo", "2a", 0, 0, 0], ["Si", "4g", 0, 0.3343, 0], ["Si", "8l", 0.2361, 0.4203, 0.3326]], "relaxed_in": "r²SCAN", "starting_structure": "a calculated one from the Materials Project"}, "values": {"mean_charges_e": {"Ti": 1.26, "Mo": 0.23, "Si": -0.46}, "charges_of_unlike_sites_e": {"Si1": -0.41, "Si2": -0.48}, "mean_basin_volumes_Å3": {"Ti": 9.5, "Mo": 14.9, "Si": 14.9}}, "ground_state": {"method": "r²SCAN", "program": "our DFT code", "energy_above_hull_meV_per_atom": 12, "magnetic_order": "none"}, "run_times": {"this_property": ["Our DFT code, r²SCAN single point with Bader charges (9 atoms, 756 k-points): 38 s on 4 vCPUs (AMD EPYC)."]}}